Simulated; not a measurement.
{"formula": "CoIr3", "space_group": "P6_3/mmc", "property": "plasma frequency and Fermi velocity", "method": {"name": "r²SCAN", "program": "The DFT code and BoltzTraP2 26.3.1", "known_error": "In our tests on 28 metals, its plasma frequencies missed the measured ones by 13% in the median and were mostly too high, most of all in the magnets Fe and FeSn, at 1.7 and 2.6 times the measured."}, "notes": ["BoltzTraP2 interpolated the bands from 976 irreducible k-points. The sums over the Fermi surface are at 300 K, without spin–orbit coupling. The plasma frequency is Drude's, unscreened. All electrons are taken to have one mean free path λ, which isn't calculated. Correlations that make electrons heavier are left out.", "These are the figures of the magnetic order that is given, and can change much with that order.", "The remaining notes are on the crystal's structure and ground state.", "r²SCAN puts the magnetic metals Cr, Fe and Co too low in energy beside many of their compounds, so one that has been made can seem unstable, most of all where that element is among its competing phases.", "r²SCAN can give a metal moments that are too large, or that the real one lacks, and can choose the wrong order."], "caution": "The crystal's structure or ground state is in some doubt; see the notes after the results.", "structure": {"cell": {"a": 5.386, "c": 4.324}, "sites": [["Co", "2c", "1/3", "2/3", 0.25], ["Ir", "6h", 0.8311, 0.6622, 0.25]], "relaxed_in": "r²SCAN", "starting_structure": "a calculated one from the Alexandria database"}, "values": {"plasma_frequency_eV": 5.58, "rms_fermi_velocity_1e5_m_per_s": 4.42, "resistivity_times_mean_free_path_1e-16_ohm_m2": 7.48, "lowest_plasma_frequency_eV": 5.54, "highest_plasma_frequency_eV": 5.68, "resistivity_times_mean_free_path_along_best_axis_1e-16_ohm_m2": 6.59, "resistivity_times_mean_free_path_along_worst_axis_1e-16_ohm_m2": 8.02, "spin_polarisation_of_current_percent": -20}, "ground_state": {"method": "r²SCAN", "program": "dft", "energy_above_hull_meV_per_atom": 46, "magnetic_order": "ferromagnetic"}, "notes_on_the_results": {"notes": ["The plasma frequency is 5.54 eV in the ab plane and 5.68 along c, with a root mean square of 5.58.", "The resistivity times λ is 8.02 × 10⁻¹⁶ Ω m² in the ab plane and 6.59 along c, with a harmonic mean of 7.48.", "The mean plasma frequency is 3.54 eV for the majority spin and 4.32 eV for the minority spin, which add in squares. In these sums the two spins have 0.35 and 0.48 states per eV and atom, with root-mean-square velocities of 4.30 and 4.50 × 10⁵ m/s. With one relaxation time, the current's spin polarisation is 20%, in favour of the minority spin.", "The remaining notes are on the crystal's structure and ground state.", "Another structure of this formula, one built by analogy with a form of NiIr₃, in space group I4/mmm, lies 43 meV per atom below the crystal."]}, "run_times": {"this_property": ["r²SCAN single point with band energies, 8 runs (8 atoms, 972 k-points, spin-polarised): from 14 s (bands at 72 k-points) to 41 s (bands at 320 k-points) on 16 vCPUs, summing to 3.4 min.", "BoltzTraP2, band interpolation and Boltzmann transport, 4 runs (8 atoms, 23 bands): from 11 s (152 irreducible k-points) to 21 s (976 irreducible k-points) on 4 vCPUs (AMD EPYC), summing to 56 s.", "Together these used 57 vCPU-minutes."]}}